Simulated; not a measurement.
{"property": "binding energies and charge levels of a defect pair", "host": "bixbyite Sc₂O₃", "formula": "Sc2O3", "space_group": "Ia-3", "defect": "Mg on a site of Sc next to a vacancy of Sc", "symbol": "Mg_Sc–v_Sc", "method": "The defects' values and the gaps are calculated by DFT, and not measured. The main ones are the hybrid HSE06's, with PBE0's and r²SCAN's beside them where those were obtained. The program is the DFT code (and for some runs version 0.2.0), a plane-wave PAW code, at 420 eV, with one mean-value k-point in each supercell. In every functional the cell is held at r²SCAN's lattice, and the host's sites and the distances between them are r²SCAN's. At each charge r²SCAN relaxed many starts in the small cell (sites, bonds made or broken, spins and random moves), and the best of those in the main cell. HSE06 then relaxed the best few at the charges that might be stable, with further starts where a carrier might settle on one atom. PBE0, whose gap is wider, relaxed HSE06's lowest states again. Charged cells have Kumagai and Oba's correction (Phys. Rev. B 89, 195205), by our own code, with the static permittivity. Band edges are the perfect crystal's in the same functional, a hybrid's from a coarse mesh plus r²SCAN's change to a fine one, and they aren't shifted to the measured gap. As a check of the size, r²SCAN's lowest structures were relaxed again in the large cell. There is no spin–orbit coupling, dispersion term or vibrational energy. Each run's spin is collinear and fixed. Open shells with no net spin were tried only on dangling bonds in a covalent crystal, or where some moments had turned over by themselves. Holes on separate anions were mostly tried only with parallel spins, so their net spin is undecided.", "known_error": "Against 60 measured levels of pairs, most of them in Si and none a deep one in an oxide, this method's HSE06 missed by 0.09 eV on average and by at most 0.42, so close levels or spins may be in the wrong order, and 14 of the 60 came out metastable or at or beyond a band's edge. Against 18 measured binding energies HSE06 missed by 0.21 eV on average and by at most 0.74, nearly always binding too strongly. Other functionals' values weren't checked against measurements. Levels in wide-gap oxides and nitrides are probably less sure, since they move with the share of exact exchange. The large cell moved about 95% of r²SCAN's levels and bindings by 0.09 eV or less, though it tends to move a layered host's further. Searching 61 defects again, with three times the random moves, found a lower state in HSE06 for 5 of them, by 0.2 to 0.5 eV, and at 7 of 183 stable charges.", "definitions": "The two parts are nearest neighbours of their kinds of site, and an interstitial lies beside its partner or on an atom beside it. A binding energy is the separate parts' energy less the pair's, so it's positive where they attract. At a fixed charge the parts share it in the cheapest way that their counted states allow, which may leave a hole (h⁺) or an electron (e⁻) to the crystal. At a given Fermi level each has its own stable charge, and electrons come and go at that level. A neutral defect is the lowest of its neutral state and its charged ones with their carriers given to the crystal, at the band's edge or self-trapped. Each charge has the lowest sites, shape and spin that were found for it, so a level may join states on unlike sites. Levels are thermodynamic. Stable charges, structures and unlabelled values are HSE06's. A level at or just beyond an edge is of a localised state, and may lie inside the real gap, above all where HSE06's is too narrow. Another functional's values are for the same charges, from its own valence band, and may lie outside its own gap. They're left out where no such state was obtained in it, or its lowest isn't counted. A state isn't counted if a carrier has over 30% of its weight spread on the far half of the atoms, so shallow, hydrogen-like levels are missing, and such a donor or acceptor shows as charged across the gap. Nor is one in which the host breaks down at an extreme charge, by joining its anions with more holes than the parts bring or by further atoms leaving their sites, though most that have a milder charge's shape do count, as do most pairs with v_O at +2. Such states weren't searched in full. A state's energy is its cell's less the perfect cell's, with its electrons exchanged at the valence band's top and no reservoir for its atoms. Its nearest atoms are in Å from its middle. An atom's moment is the spin in its share of the cell, which can be a neighbour's dangling bond's. A small v is a vacancy.", "notes_with_values_in_HSE06_unless_they_name_another_method": ["Some of these results are doubtful; see the notes after them."], "band_gap_eV": {"HSE06": 5.7, "PBE0": 6.45, "r2SCAN": 4.44}, "binding_energies": {"at_fixed_charge": [{"reaction": "Mg_Sc(0) + v_Sc(+2) → Mg_Sc–v_Sc(+2)", "doubt": "Undecided, since in HSE06 it would move by -0.4 eV with the rearranged states that aren't counted.", "binding_eV": {"HSE06": 0.65, "PBE0": 0.65}}, {"reaction": "Mg_Sc(0) + v_Sc(+1) → Mg_Sc–v_Sc(+1)", "binding_eV": {"HSE06": 0.96, "PBE0": 0.97}}, {"reaction": "Mg_Sc(-1) + v_Sc(+1) → Mg_Sc–v_Sc(0)", "binding_eV": {"HSE06": 0.82, "PBE0": 0.82, "r2SCAN": 0.7, "r2SCAN_in_the_large_cell": 0.68}}, {"reaction": "Mg_Sc(-1) + v_Sc(0) → Mg_Sc–v_Sc(-1)", "binding_eV": {"HSE06": 0.32, "PBE0": 0.32, "r2SCAN": 0.29, "r2SCAN_in_the_large_cell": 0.32}}, {"reaction": "Mg_Sc(-1) + v_Sc(-3) → Mg_Sc–v_Sc(-4)", "binding_eV": {"HSE06": -0.84, "PBE0": -0.84, "r2SCAN": -0.82, "r2SCAN_in_the_large_cell": -0.8}}], "by_fermi_level_in_HSE06": [{"fermi_level": "the host's own trapped hole's", "reaction": "Mg_Sc(+1) + v_Sc(+2) + e⁻ → Mg_Sc–v_Sc(+2)", "doubt": "Undecided, since in HSE06 it would move by -1.4 eV with the rearranged states that aren't counted.", "binding_eV": {"HSE06": 0.33}}, {"fermi_level": "mid-gap", "reaction": "Mg_Sc(-1) + v_Sc(-3) → Mg_Sc–v_Sc(-4)", "binding_eV": {"HSE06": -0.84}}, {"fermi_level": "the conduction band's bottom", "reaction": "Mg_Sc(-1) + v_Sc(-3) → Mg_Sc–v_Sc(-4)", "binding_eV": {"HSE06": -0.84}}], "between_neutral_defects_in_HSE06": {"binding_eV": {"HSE06": 1.0}, "with_their_carriers_in_the_crystal": []}}, "stable_charges_in_HSE06": [2, 1, 0, -1, -4], "charge_transition_levels": [{"transition": "(+2/+1)", "above_valence_band_eV": {"HSE06": 0.38, "PBE0": 0.75, "r2SCAN": -0.19, "r2SCAN_in_the_large_cell": -0.18}, "below_conduction_band_in_HSE06_eV": 5.32}, {"transition": "(+1/0)", "above_valence_band_eV": {"HSE06": 0.84, "PBE0": 1.22, "r2SCAN": 0.2, "r2SCAN_in_the_large_cell": 0.19}, "below_conduction_band_in_HSE06_eV": 4.85}, {"transition": "(0/-1)", "above_valence_band_eV": {"HSE06": 1.39, "PBE0": 1.77, "r2SCAN": 0.65, "r2SCAN_in_the_large_cell": 0.61}, "below_conduction_band_in_HSE06_eV": 4.3}, {"transition": "(-1/-4)", "above_valence_band_eV": {"HSE06": 2.16, "PBE0": 2.54, "r2SCAN": 1.33, "r2SCAN_in_the_large_cell": 1.35}, "below_conduction_band_in_HSE06_eV": 3.54}], "levels_of_metastable_charges_between": [{"transition": "(-1/-2)", "above_valence_band_eV": {"HSE06": 2.4, "r2SCAN": 1.6}, "below_conduction_band_in_HSE06_eV": 3.3}, {"transition": "(-2/-3)", "above_valence_band_eV": {"HSE06": 1.95, "r2SCAN": 1.04}, "below_conduction_band_in_HSE06_eV": 3.74}, {"transition": "(-3/-4)", "above_valence_band_eV": {"HSE06": 2.12, "PBE0": 2.51, "r2SCAN": 1.36, "r2SCAN_in_the_large_cell": 1.36}, "below_conduction_band_in_HSE06_eV": 3.57}], "parts_alone": {"Mg_Sc": {"stable_charges_in_HSE06": [1, 0, -1], "charge_transition_levels": [{"transition": "(+1/0)", "above_valence_band_eV": {"HSE06": 0.51, "PBE0": 0.88}, "below_conduction_band_in_HSE06_eV": 5.19}, {"transition": "(0/-1)", "above_valence_band_eV": {"HSE06": 0.71, "PBE0": 1.08}, "below_conduction_band_in_HSE06_eV": 4.99}]}, "v_Sc": {"stable_charges_in_HSE06": [2, 1, 0, -3], "charge_transition_levels": [{"transition": "(+2/+1)", "above_valence_band_eV": {"HSE06": 0.69, "PBE0": 1.07, "r2SCAN": 0.02, "r2SCAN_in_the_large_cell": 0.03}, "below_conduction_band_in_HSE06_eV": 5.01}, {"transition": "(+1/0)", "above_valence_band_eV": {"HSE06": 0.89, "PBE0": 1.27, "r2SCAN": 0.24, "r2SCAN_in_the_large_cell": 0.25}, "below_conduction_band_in_HSE06_eV": 4.8}, {"transition": "(0/-3)", "above_valence_band_eV": {"HSE06": 1.77, "PBE0": 2.15, "r2SCAN": 0.96, "r2SCAN_in_the_large_cell": 0.98}, "below_conduction_band_in_HSE06_eV": 3.92}], "levels_of_metastable_charges_between": [{"transition": "(0/-1)", "above_valence_band_eV": {"HSE06": 2.01, "PBE0": 2.39, "r2SCAN": 1.21, "r2SCAN_in_the_large_cell": 1.21}, "below_conduction_band_in_HSE06_eV": 3.69}, {"transition": "(-1/-2)", "above_valence_band_eV": {"HSE06": 1.84, "PBE0": 2.22, "r2SCAN": 0.92, "r2SCAN_in_the_large_cell": 0.94}, "below_conduction_band_in_HSE06_eV": 3.85}, {"transition": "(-2/-3)", "above_valence_band_eV": {"HSE06": 1.47, "PBE0": 1.85, "r2SCAN": 0.76, "r2SCAN_in_the_large_cell": 0.78}, "below_conduction_band_in_HSE06_eV": 4.23}]}}, "states": [{"method": "HSE06", "charge": 2, "stable_for_fermi_levels_eV": [0.0, 0.38], "net_spin_μB": 2, "structure": "One Mg lies on a 6-fold site of Sc, with 4 O at 1.93 to 2.10 Å. A 6-fold site of Sc is empty, 3.48 Å from the Mg. Of the host's other atoms, these have drawn together: O–O from 2.84 to 1.30 Å. Of the host's other atoms, these have drawn apart: Sc–O from 2.16 to 3.02 Å. Its largest moments, in μB, are 0.93 on O, -0.85 on O, 0.76 on O, 0.50 on O and 0.45 on O. With opposed moments it may be a broken-symmetry stand-in, in which case the true spin state and the gaps to other spins may differ.", "energy_eV": {"HSE06": 2364.556}, "of_which_Kumagai_Oba_correction_eV": -0.086, "nearest_atoms": ["Mg 0.21 1.17 -1.27", "O 1.50 -0.78 0.82", "O 1.50 -1.65 1.79", "O -0.96 2.39 -2.19", "O 1.28 2.36 -0.17", "O 1.58 0.19 -2.37", "O -1.34 0.39 -0.10", "O -1.43 -2.71 2.49", "O -1.06 0.20 2.94", "O -1.08 -2.54 -0.44", "O -1.12 -0.34 -2.81"], "next_state_found": {"method": "HSE06", "higher_by_eV": {"HSE06": 0.01}, "net_spin_μB": 4, "structure": "One Mg lies on a 6-fold site of Sc, with 4 O at 1.93 to 2.10 Å. A 6-fold site of Sc is empty, 3.48 Å from the Mg. Of the host's other atoms, these have drawn together: O–O from 2.84 to 1.30 Å. Of the host's other atoms, these have drawn apart: Sc–O from 2.16 to 3.04 Å. Its largest moments, in μB, are 0.92 on O, 0.85 on O, 0.76 on O, 0.50 on O and 0.46 on O."}}, {"method": "HSE06", "charge": 1, "stable_for_fermi_levels_eV": [0.38, 0.84], "net_spin_μB": 1, "structure": "One Mg lies on a 6-fold site of Sc, with 5 O at 1.95 to 2.14 Å. A 6-fold site of Sc is empty, 3.47 Å from the Mg. Of the host's other atoms, these have drawn together: O–O from 2.84 to 1.30 Å. Of the host's other atoms, these have drawn apart: Sc–O from 2.16 to 3.03 Å. Its largest moments, in μB, are -0.90 on O, 0.85 on O, 0.50 on O and 0.45 on O. With opposed moments it may be a broken-symmetry stand-in, in which case the true spin state and the gaps to other spins may differ.", "energy_eV": {"HSE06": 2364.936}, "of_which_Kumagai_Oba_correction_eV": -0.125, "nearest_atoms": ["Mg 0.17 1.12 -1.31", "O 1.54 -0.72 0.87", "O 1.55 -1.59 1.84", "O -0.90 2.54 -2.12", "O 1.30 2.36 -0.16", "O 1.72 0.23 -2.34", "O -1.00 -0.16 -2.56", "O -1.32 0.45 0.07", "O -1.40 -2.66 2.54", "O -1.02 0.25 3.01", "O -1.02 -2.50 -0.38"], "next_state_found": {"method": "HSE06", "higher_by_eV": {"HSE06": 0.0}, "net_spin_μB": 3, "structure": "One Mg lies on a 6-fold site of Sc, with 5 O at 1.95 to 2.14 Å. A 6-fold site of Sc is empty, 3.46 Å from the Mg. Of the host's other atoms, these have drawn together: O–O from 2.84 to 1.30 Å. Of the host's other atoms, these have drawn apart: Sc–O from 2.16 to 3.02 Å. Its largest moments, in μB, are 0.91 on O, 0.85 on O, 0.50 on O and 0.45 on O."}}, {"method": "HSE06", "charge": 0, "stable_for_fermi_levels_eV": [0.84, 1.39], "net_spin_μB": 0, "structure": "One Mg lies on a 6-fold site of Sc, with 5 O at 1.95 to 2.14 Å. A 6-fold site of Sc is empty, 3.47 Å from the Mg. Of the host's other atoms, these have drawn together: O–O from 2.84 to 1.30 Å. Of the host's other atoms, these have drawn apart: Sc–O from 2.16 to 3.05 Å. Its largest moments, in μB, are -0.90 on O, 0.48 on O and 0.47 on O. With opposed moments it may be a broken-symmetry stand-in, in which case the true spin state and the gaps to other spins may differ.", "energy_eV": {"HSE06": 2365.78}, "of_which_Kumagai_Oba_correction_eV": 0, "nearest_atoms": ["Mg 0.17 1.12 -1.32", "O 1.56 -0.71 0.84", "O 1.58 -1.57 1.82", "O -0.90 2.54 -2.12", "O 1.29 2.36 -0.17", "O 1.72 0.23 -2.34", "O -0.99 -0.16 -2.55", "O -1.32 0.47 0.08", "O -1.33 -2.63 2.59", "O -1.01 -2.50 -0.40", "O -1.03 0.30 3.03"], "next_state_found": {"method": "HSE06", "higher_by_eV": {"HSE06": 0.0}, "net_spin_μB": 2, "structure": "One Mg lies on a 6-fold site of Sc, with 5 O at 1.95 to 2.14 Å. A 6-fold site of Sc is empty, 3.46 Å from the Mg. Of the host's other atoms, these have drawn together: O–O from 2.84 to 1.30 Å. Of the host's other atoms, these have drawn apart: Sc–O from 2.16 to 3.04 Å. Its largest moments, in μB, are 0.90 on O, 0.48 on O and 0.47 on O."}}, {"method": "HSE06", "charge": -1, "stable_for_fermi_levels_eV": [1.39, 2.16], "net_spin_μB": 1, "structure": "One Mg lies on a 6-fold site of Sc, with 6 O at 2.04 to 2.45 Å. A 6-fold site of Sc is empty, 3.87 Å from the Mg. Of the host's other atoms, these have drawn together: O–O from 2.84 to 1.30 Å. Of the host's other atoms, these have drawn apart: Sc–O from 2.16 to 3.05 Å and Sc–O from 2.16 to 3.05 Å. Its largest moments, in μB, are 0.51 on O and 0.44 on O.", "energy_eV": {"HSE06": 2367.171}, "of_which_Kumagai_Oba_correction_eV": 0.33, "nearest_atoms": ["Mg -1.27 1.45 0.04", "O 0.81 0.28 -0.48", "O 1.79 0.30 0.39", "O -2.61 2.69 0.94", "O -2.14 0.00 1.27", "O -2.37 0.40 -1.41", "O -0.21 2.67 -1.34", "O 0.08 2.38 1.39", "O 0.01 -2.61 -1.56", "O 2.55 -2.62 1.48", "O -0.47 -2.33 1.39", "O 3.03 -2.32 -1.47"], "next_state_found": {"method": "HSE06", "higher_by_eV": {"HSE06": 0.18}, "net_spin_μB": 1, "structure": "One Mg lies on a 6-fold site of Sc, with 5 O at 1.97 to 2.16 Å. A 6-fold site of Sc is empty, 3.37 Å from the Mg. Of the host's other atoms, these have drawn together: O–O from 2.84 to 1.30 Å. Of the host's other atoms, these have drawn apart: Sc–O from 2.16 to 3.04 Å. Its largest moments, in μB, are 0.49 on O and 0.46 on O."}}, {"method": "HSE06", "charge": -2, "stable_for_fermi_levels_eV": null, "net_spin_μB": 0, "structure": "One O lies between the sites, with 1 O at 1.48 Å, 1 Mg at 1.91 Å and 2 Sc at 2.04 to 2.83 Å. One Mg lies 0.32 Å from a 6-fold site of Sc, with 6 O at 1.91 to 2.39 Å. A 6-fold site of Sc is empty, 3.00 Å from the O and 3.92 Å from the Mg. A 4-fold site of O is empty, 1.05 Å from the O and 2.35 Å from the Mg. The two empty sites are 2.12 Å apart. Those two atoms are 1.91 Å apart.", "energy_eV": {"HSE06": 2369.571}, "of_which_Kumagai_Oba_correction_eV": 0.847}, {"method": "HSE06", "charge": -3, "stable_for_fermi_levels_eV": null, "net_spin_μB": 1, "structure": "One Mg lies on a 6-fold site of Sc, with 6 O at 2.05 to 2.21 Å. A 6-fold site of Sc is empty, 3.80 Å from the Mg. Its largest moments, in μB, are 0.88 on O.", "energy_eV": {"HSE06": 2371.525}, "of_which_Kumagai_Oba_correction_eV": 1.572}, {"method": "HSE06", "charge": -4, "stable_for_fermi_levels_eV": [2.16, 5.7], "net_spin_μB": 0, "structure": "One Mg lies on a 6-fold site of Sc, with 6 O at 1.97 to 2.24 Å. A 6-fold site of Sc is empty, 3.72 Å from the Mg.", "energy_eV": {"HSE06": 2373.648}, "of_which_Kumagai_Oba_correction_eV": 2.532, "nearest_atoms": ["Mg -1.24 1.39 0.01", "O -0.36 0.04 1.15", "O -2.31 -0.10 -0.98", "O 0.30 2.17 -1.33", "O -2.80 2.18 1.32", "O -2.41 2.61 -1.41", "O -0.05 2.70 1.38", "O 2.65 -0.25 1.57", "O 2.38 0.18 -1.43", "O -0.18 -2.52 -1.59", "O 0.10 -2.97 1.41", "O 2.82 -2.81 -1.15"], "next_state_found": {"method": "HSE06", "higher_by_eV": {"HSE06": 0.22}, "net_spin_μB": 0, "structure": "One Mg lies on a 6-fold site of Sc, with 6 O at 2.01 to 2.20 Å. A 6-fold site of Sc is empty, 3.72 Å from the Mg."}}], "search": {"charges_tried": [-6, -5, -4, -3, -2, -1, 0, 1, 2], "r2SCAN_relaxations_in_the_small_cell": 655, "r2SCAN_relaxations_in_the_main_cell": 62, "HSE06_relaxations": 66}, "host_crystal": {"lattice": "relaxed in r²SCAN", "primitive_cell_Å": ["4.9176 4.9176 4.9176", "4.9176 -4.9176 -4.9176", "-4.9176 4.9176 -4.9176"], "atoms_Å": ["Sc 0.0000 0.0000 0.0000", "Sc 0.0000 4.9176 0.0000", "Sc 0.0000 0.0000 -4.9176", "Sc 4.9176 0.0000 0.0000", "Sc -2.1054 4.9176 -2.4588", "Sc 7.0231 0.0000 -2.4588", "Sc 2.1054 0.0000 -2.4588", "Sc 2.8122 4.9176 -2.4588", "Sc 2.4588 2.8122 0.0000", "Sc 2.4588 2.1054 -4.9176", "Sc 7.3764 2.1054 0.0000", "Sc -2.4588 2.8122 -4.9176", "Sc 0.0000 2.4588 -7.0231", "Sc 4.9176 2.4588 2.1054", "Sc 4.9176 2.4588 -2.8122", "Sc 0.0000 2.4588 -2.1054", "O 0.9392 1.3915 -3.6275", "O 3.9784 3.5261 -1.2901", "O -0.9392 3.5261 -3.6275", "O 5.8568 1.3915 -1.2901", "O 0.9392 8.4438 -1.2901", "O 3.9784 -3.5261 -3.6275", "O -0.9392 6.3091 -1.2901", "O 5.8568 -1.3915 -3.6275", "O 1.2901 5.8568 -3.5261", "O 3.6275 -0.9392 -1.3915", "O 1.2901 3.9784 -1.3915", "O 3.6275 0.9392 -3.5261", "O 3.6275 5.8568 3.5261", "O 1.2901 -0.9392 -8.4438", "O 3.6275 3.9784 1.3915", "O 1.2901 0.9392 -6.3091", "O 1.3915 6.2077 0.9392", "O 3.5261 -1.2901 -5.8568", "O 3.5261 6.2077 -0.9392", "O 1.3915 -1.2901 -3.9784", "O 3.5261 3.6275 -3.9784", "O 1.3915 1.2901 -0.9392", "O 1.3915 3.6275 -5.8568", "O 3.5261 1.2901 0.9392"], "static_permittivity_in_r2SCAN_xx_yy_zz": [15.6, 15.6, 15.6], "supercells": {"small": {"atoms": 80, "nearest_image_Å": 9.8}, "main": {"atoms": 160, "nearest_image_Å": 13.9, "matrix": [[1, 2, 1], [-2, -1, -1], [-1, 0, 1]], "k_point": [-0.02, -0.23, 0.5]}, "large": {"atoms": 320, "nearest_image_Å": 17}}}, "notes_on_the_results": {"notes_with_values_in_HSE06_unless_they_name_another_method": ["Mg_Sc–v_Sc(+2) is metastable: in r²SCAN the same atoms are 0.33 eV lower as another defect, which isn't counted and wasn't itself searched. There: One O lies 0.79 Å from a 6-fold site of Sc, with 2 O at 1.40 to 1.45 Å and 1 Sc at 2.83 Å. One O lies between the sites, with 2 O at 1.40 to 1.46 Å and 1 Sc at 2.65 Å. One Mg lies 0.43 Å from a 6-fold site of Sc, with 4 O at 1.92 to 2.05 Å. A 4-fold site of O is empty, 1.80 Å from the O, 2.96 Å from the O and 2.51 Å from the Mg. A 4-fold site of O is empty, 1.85 Å from the O, 1.21 Å from the O and 2.45 Å from the Mg. The two empty sites are 2.73 Å apart.", "Mg_Sc–v_Sc(+2) has another spin within 0.1 eV, so its spin is undecided.", "Mg_Sc–v_Sc(+2) has more bonds between the host's anions than at -4, so its further holes may be held by the rearranged host as much as by the defect.", "Mg_Sc–v_Sc(+1) is metastable: in HSE06 the same atoms are 0.17 eV lower as another defect, which isn't counted and wasn't itself searched. There: One O lies 0.99 Å from a 6-fold site of Sc, with 2 O at 1.30 to 1.34 Å. One Mg lies on a 6-fold site of Sc, with 5 O at 1.98 to 2.13 Å. A 4-fold site of O is empty, 1.98 Å from the O and 2.35 Å from the Mg. Those two atoms are 4.11 Å apart. Of the host's other atoms, these have drawn apart: Sc–O from 2.12 to 2.92 Å. Its largest moments, in μB, are 0.40 on O, 0.31 on O and 0.20 on O.", "Mg_Sc–v_Sc(+1) has another spin within 0.1 eV, so its spin is undecided.", "Mg_Sc–v_Sc(+1) has more bonds between the host's anions than at -4, so its further holes may be held by the rearranged host as much as by the defect.", "Mg_Sc–v_Sc(0) has another spin within 0.1 eV, so its spin is undecided.", "Mg_Sc–v_Sc(-4) has a charge correction of 2.5 eV, so its energy is less sure.", "Mg_Sc–v_Sc(+2) has a state in which atoms of the host have joined or left their sites to take the further holes, which isn't counted. It would lie under the less positive charges for a Fermi level below 0.57 eV. The state that is given lies 0.19 eV above it.", "Mg_Sc(+1) has a state in which atoms of the host have joined or left their sites to take the further holes, which isn't counted. It would lie under the less positive charges for a Fermi level below 1.00 eV. The state that is given lies 0.79 eV above it.", "Mg_Sc(+2) has a state in which atoms of the host have joined or left their sites to take the further holes, which isn't counted. It would lie under the less positive charges for a Fermi level below 0.77 eV.", "v_Sc(+2) has another spin within 0.1 eV, so its spin is undecided.", "v_Sc(+2) has more bonds between the host's anions than at -3, so its further holes may be held by the rearranged host as much as by the defect.", "v_Sc(+1) has another spin within 0.1 eV, so its spin is undecided.", "v_Sc(+1) has more bonds between the host's anions than at -3, so its further holes may be held by the rearranged host as much as by the defect.", "The search of v_Sc(+2) was cut short, or few of its relaxations ended as this defect, so a lower state may be missing.", "v_Sc(+3) has a state in which atoms of the host have joined or left their sites to take the further holes, which isn't counted. It would lie under the less positive charges for a Fermi level below 0.80 eV.", "In HSE06 the host traps a hole by itself, 0.19 eV from the band's edge, so a further one that a defect holds no more than 0.05 eV deeper isn't counted."]}, "run_times": ["search of many r²SCAN relaxations, four at a time, in the small cell, 13 runs (79 to 80 atoms): 746 to 3,564 s each on 16 vCPUs (AMD EPYC).", "r²SCAN relaxation, in the main cell, 63 runs: 52 to 480 s each on 8 vCPUs (AMD EPYC, Intel Xeon).", "HSE06 band edges, in the primitive cell (40 atoms): 11 s on 32 vCPUs (AMD EPYC).", "r²SCAN band edges, in the primitive cell, 2 runs (40 atoms): 11 to 17 s each on 32 vCPUs (AMD EPYC).", "HSE06 relaxation, in the main cell, 67 runs: 6 to 437 s each on one H100.", "r²SCAN relaxation, in the large cell, 7 runs: 5 to 15 s each on one H100.", "PBE0 relaxation, in the main cell, 7 runs: 6 to 11 s each on one H100.", "PBE0 band edges, in the primitive cell (40 atoms): 13 s on 32 vCPUs (AMD EPYC)."]}